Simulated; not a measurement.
{"material": "amorphous C₇₂Si₂₈ at 2.006 g/cm³", "family": "covalent amorphous films", "design": {"base": "C", "second": "Si", "second_percent": 28, "third": null, "third_percent": 0, "fourth": null, "fourth_percent": 0, "packing": 71}, "nominal_atomic_percent": {"C": 72.0, "Si": 28.0}, "method": "One cell of this glass, which learned potentials quenched from the melt and DFT then relaxed. One cell's values scatter about the glass's. Springs hindered gas molecules from forming while it was hot, and where there is Si they also hinder any O from bonding to C or H. The density is an input. So fast a quench leaves far more dangling bonds than a real film has, and the composition may really crystallise or unmix. VASP then calculated the cells in r²SCAN+rVV10 at one k-point, without spin. A cell counts as relaxed if no force is over 0.15 eV/Å. A learned potential proposes how the ions follow a strain or a field, and directions in which it slides are pinned. That can leave one cell's modulus a fifth too high. The moduli are Voigt's averages, an upper bound. Neighbours are counted within 0.4 Å of the sum of their covalent radii but not across four-membered rings, and their means are over the atoms other than hydrogen. The mean bond length averages each kind of bond's median, and leaves out bonds to hydrogen. The formation energy is from the elements' crystals and molecules, whose runs had their own cutoff and k-meshes, with no correction. The electrons' responses are plain r²SCAN's. The spectrum is of independent electrons on a finer mesh, with the empty bands raised by HSE06's shift. The index is at 633 nm, from ε∞ in a finite field, with that spectrum's dispersion. A defect's absorption can pull a cell's index below √ε∞.", "check_against_measurements": {"summary": "Against measurements on deposited films, at their measured densities, this method's mean error, and its root-mean-square error in a change, were: Young's modulus 15% high and 31% (9 cases, and 4 with no value); index 31% high and 76% (10 cases, and 7 with no value); dielectric constant κ 4% low and 23% (13 cases, and 1 with no value). Over amorphous materials of all sorts, they were 1% high and 2% for 50 bond lengths, and 1% high and 13% for 53 coordination numbers. The index did no better than predicting no change. No formation energy or thermal conductivity was compared.", "properties": {"Young's modulus": {"bar": "missed, with an error in a change of 31%, against a bar of 22% and 143% for predicting no change", "least_change_taken_as_resolved": "37%"}, "dielectric constant κ": {"bar": "missed, with an error in a change of 23%, against a bar of 15% and 40% for predicting no change", "least_change_taken_as_resolved": "27%"}, "mean bond length": {"bar": "missed, with an error in a change of 2.7% among films, against a bar of 2% and 22% for predicting no change", "least_change_taken_as_resolved": "4%"}, "mean coordination number": {"bar": "missed, with an error in a change of 13% (15% among films), against a bar of 10% and 69% for predicting no change", "least_change_taken_as_resolved": "17%"}}, "failed": {"refractive index": "an error in a change of 76%, against a bar of 3.5% and 18% for predicting no change"}}, "atoms_in_the_cell": {"C": 72, "Si": 28}, "density_g_per_cm3": 2.006, "youngs_modulus_gpa": 141.554, "mean_coordination": 3.32, "mean_bond_length_angstrom": 1.735, "formation_energy_ev_per_atom": 0.608, "pressure_gpa": -4.14, "bulk_modulus_gpa": 81.55, "shear_modulus_gpa": 58.46, "hse06_gap_between_levels_at_gamma_ev": 0.192, "failures": ["It gave no response to a field. Its gap in r²SCAN is under 0.25 eV, which is too narrow for a finite field."], "structure_from_the_learned_potential": {"cubic_cell_side_angstrom": 11.098, "positions_angstrom": {"C": [[2.601, 9.242, 1.02], [6.711, 0.924, 3.661], [1.243, 9.879, 4.357], [4.123, 2.775, 10.064], [8.479, 5.43, 6.251], [4.464, 0.48, 7.251], [5.295, 5.633, 6.248], [8.795, 7.47, 9.334], [4.882, 2.031, 9.126], [6.514, 10.069, 2.118], [3.584, 8.618, 7.966], [6.911, 2.345, 10.463], [8.666, 1.35, 8.661], [2.897, 8.52, 10.965], [7.302, 8.91, 10.605], [7.526, 7.754, 9.824], [9.832, 8.123, 2.562], [10.845, 10.127, 7.638], [6.989, 7.091, 4.447], [9.765, 8.467, 9.452], [9.041, 10.946, 5.634], [8.65, 6.564, 7.053], [6.156, 2.829, 0.412], [1.487, 6.446, 0.253], [6.301, 1.873, 9.28], [1.429, 1.494, 7.807], [6.137, 7.739, 3.557], [0.466, 3.06, 3.162], [7.195, 1.211, 8.378], [2.702, 10.892, 2.662], [2.084, 4.085, 1.541], [8.962, 6.313, 8.428], [5.923, 8.823, 0.018], [2.067, 6.317, 3.427], [6.597, 3.935, 4.717], [1.444, 3.289, 9.943], [9.457, 2.588, 8.583], [2.167, 7.323, 10.533], [7.45, 8.08, 5.431], [2.908, 2.831, 3.549], [4.516, 8.035, 6.893], [4.76, 3.169, 0.161], [5.787, 7.643, 2.203], [9.2, 5.024, 8.923], [6.958, 3.036, 1.718], [6.233, 10.636, 3.356], [4.02, 1.409, 8.157], [1.796, 3.418, 2.693], [1.969, 10.728, 5.387], [10.376, 1.549, 4.364], [1.706, 8.799, 2.038], [4.771, 9.023, 5.927], [10.264, 0.53, 5.361], [9.504, 9.392, 2.765], [9.492, 9.682, 10.125], [8.328, 7.915, 6.491], [9.359, 2.561, 3.835], [2.672, 2.761, 9.579], [1.814, 9.73, 3.096], [10.365, 6.911, 2.472], [5.924, 8.863, 1.501], [4.95, 6.703, 6.787], [9.1, 3.908, 8.047], [10.274, 3.609, 3.169], [5.398, 4.501, 5.458], [8.356, 9.774, 10.96], [3.156, 10.573, 1.455], [0.517, 1.817, 3.845], [4.246, 3.266, 3.037], [2.639, 1.824, 8.394], [8.708, 4.123, 6.721], [2.807, 5.742, 4.217]], "Si": [[3.831, 4.306, 4.536], [0.979, 4.611, 0.115], [8.107, 2.936, 5.408], [4.353, 8.716, 9.844], [10.446, 9.715, 4.394], [7.468, 0.745, 5.343], [3.495, 10.175, 6.542], [9.52, 4.453, 10.752], [3.972, 4.203, 1.457], [6.259, 0.259, 7.158], [1.116, 7.062, 2.023], [0.298, 8.677, 8.591], [2.228, 1.072, 3.957], [8.782, 2.135, 10.555], [9.482, 9.386, 6.508], [8.12, 1.628, 2.475], [0.199, 2.177, 9.024], [9.467, 5.28, 2.899], [0.693, 0.269, 6.588], [8.28, 10.484, 1.597], [5.975, 2.759, 3.316], [7.791, 5.455, 4.53], [7.762, 4.75, 1.346], [5.831, 6.99, 10.208], [2.154, 7.458, 8.588], [6.059, 9.197, 4.652], [5.685, 6.005, 1.216], [10.067, 0.066, 9.125]]}}, "structure_relaxed_by_dft": {"cubic_cell_side_angstrom": 11.098, "positions_angstrom": {"C": [[2.583, 9.288, 0.98], [6.701, 0.957, 3.698], [1.283, 9.857, 4.356], [4.139, 2.744, 10.05], [8.493, 5.442, 6.27], [4.462, 0.428, 7.255], [5.28, 5.602, 6.267], [8.793, 7.471, 9.365], [4.899, 1.995, 9.106], [6.545, 10.079, 2.147], [3.556, 8.618, 7.924], [6.942, 2.299, 10.446], [8.691, 1.3, 8.638], [2.884, 8.554, 10.917], [7.333, 8.926, 10.663], [7.531, 7.773, 9.864], [9.842, 8.119, 2.571], [10.848, 10.139, 7.661], [6.998, 7.089, 4.473], [9.772, 8.476, 9.471], [9.003, 11.003, 5.667], [8.652, 6.58, 7.077], [6.175, 2.782, 0.396], [1.484, 6.457, 0.234], [6.321, 1.831, 9.262], [1.424, 1.509, 7.781], [6.202, 7.738, 3.55], [0.456, 3.093, 3.169], [7.211, 1.156, 8.36], [2.692, 10.929, 2.647], [2.091, 4.081, 1.519], [8.959, 6.318, 8.453], [5.924, 8.845, 0.035], [2.033, 6.297, 3.401], [6.606, 3.934, 4.709], [1.464, 3.308, 9.924], [9.438, 2.578, 8.601], [2.166, 7.344, 10.515], [7.424, 8.095, 5.457], [2.902, 2.836, 3.552], [4.483, 8.017, 6.859], [4.781, 3.139, 0.149], [5.833, 7.621, 2.191], [9.191, 5.016, 8.94], [6.974, 3.028, 1.702], [6.226, 10.659, 3.367], [4.028, 1.375, 8.143], [1.788, 3.435, 2.679], [1.994, 10.734, 5.376], [10.366, 1.571, 4.374], [1.706, 8.811, 2.018], [4.705, 8.986, 5.872], [10.243, 0.491, 5.301], [9.532, 9.391, 2.801], [9.513, 9.685, 10.161], [8.307, 7.945, 6.527], [9.349, 2.574, 3.851], [2.694, 2.756, 9.56], [1.841, 9.706, 3.094], [10.346, 6.9, 2.455], [5.942, 8.845, 1.517], [4.96, 6.673, 6.84], [9.082, 3.905, 8.061], [10.253, 3.624, 3.171], [5.384, 4.484, 5.461], [8.386, 9.802, 11.014], [3.06, 10.614, 1.405], [0.518, 1.866, 3.893], [4.253, 3.308, 3.035], [2.648, 1.821, 8.377], [8.707, 4.129, 6.736], [2.801, 5.765, 4.203]], "Si": [[3.782, 4.288, 4.55], [0.986, 4.626, 0.09], [8.121, 2.965, 5.408], [4.352, 8.806, 9.795], [10.487, 9.698, 4.44], [7.419, 0.796, 5.402], [3.466, 10.142, 6.531], [9.536, 4.422, 10.744], [3.999, 4.211, 1.435], [6.261, 0.093, 7.212], [1.11, 7.079, 1.999], [0.304, 8.668, 8.594], [2.231, 1.09, 3.955], [8.819, 2.093, 10.596], [9.461, 9.411, 6.519], [8.139, 1.641, 2.502], [0.212, 2.206, 9.013], [9.407, 5.286, 2.88], [0.709, 0.245, 6.583], [8.329, 10.511, 1.654], [5.98, 2.776, 3.315], [7.8, 5.47, 4.553], [7.756, 4.742, 1.296], [5.798, 7.034, 10.136], [2.161, 7.375, 8.563], [6.022, 9.204, 4.634], [5.693, 6.025, 1.144], [10.091, 0.083, 9.181]]}}, "run_times": ["melt and quenches on learned NEPs in LAMMPS, and an anneal on PET-MAD-S 1.6, 6 runs (100 atoms): 3,841 to 4,597 s each on 4 vCPUs (AMD EPYC).", "r²SCAN+rVV10 relaxation in VASP, 4 runs (100 atoms): 391 to 1,831 s each on 16 vCPUs (AMD EPYC, Intel Xeon).", "a step, with no result, 4 runs: 64 to 111 s each on 16 vCPUs (AMD EPYC).", "r²SCAN+rVV10 elastic constants in VASP, 4 runs (100 atoms): 758 to 1,757 s each on 16 vCPUs (AMD EPYC).", "HSE06 levels in VASP, 4 runs (100 atoms): 110 to 920 s each on 16 vCPUs (AMD EPYC).", "r²SCAN optical spectrum in VASP, 4 runs (100 atoms): 379 to 829 s each on 16 vCPUs (AMD EPYC, Intel Xeon)."]}